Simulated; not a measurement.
{"step": "Al(N(CH3)2)Cl* → AlCl* + N(CH3)2*", "face": "IrAl(110)", "about": "Part of a network of reactions for the thermal atomic layer deposition of IrAl on itself. The slab was cut from the crystal at rev-vdW-DF2's lattice (a = 3.006 Å), and is 6.5 Å thick, with its lowest 50% of atoms held and Al and Ir outermost. In rev-vdW-DF2 it had the lowest surface energy, by only 1 to 3%, of 8 endings of 5 low-index faces that aren't polar, each in its smallest cell, at chemical potentials midway between those of the film's equilibria with its two neighbouring solids. In rev-vdW-DF2's tests of this slab with Cl, CO and an adatom, a finer k-mesh than the energies' moved an energy of adsorption by up to 0.04 eV (2.2%), a wider cell (where the site was the same) by 0.02 eV (1.0%), and more held layers by 0.08 eV (4.1%), where the percentages are of those energies' mean size.", "method": "Plane-wave PAW DFT in our DFT code. rev-vdW-DF2 made the structures and vibrations, from starts that learned potentials proposed, and r²SCAN+rVV10, optB88-vdW and RPBE are single points on those structures. optB88-vdW is close kin to rev-vdW-DF2, so their agreement shows little, and RPBE has no dispersion, so it binds large fragments too weakly. A star marks what is adsorbed. Each fragment is alone in its cell on a clean face, where a film that grows is crowded and rough. Energies are electronic, with no zero-point energy unless they say so. The slab is Al32Ir32, with its lowest 32 atoms held, in a cell of 1.02 nm² by 22.5 Å, with a dipole correction. Its k-mesh is 2×2 shifted for structures and 3×3 for energies, which are extrapolated from a Gaussian smearing of 0.2 eV. Each energy had a search for lower electronic states. rev-vdW-DF2's also tested for a magnet, and the other methods have spin only where it found one. Wavenumbers are with the slab held still, so by the reduced mass the stretch of a bond to one of its atoms is too low, by up to about half where that atom is much the lighter. Reactants and products are each at their lowest found, and apart, from runs that aren't among those timed here. Atoms count as bonded within 1.22 times the sum of their covalent radii plus 0.1 Å, and hollows of different stacking aren't told apart.", "search": "The learned potential PET-MAD began 18 scans and 40 guesses with the bonds half made, and refined the lowest, which it also tried at 24 other places. Another learned potential climbed from 32 copies of the lowest tops. DFT tried 1 of the lowest paths, and a lower one may exist. Moves between sites and conformers are taken to be faster than the step. One calculator jumped between all these structures, which is the likely cause of any warning on its trajectory's energy.", "known_errors": ["Against 15 barriers of small molecules on Ru, Rh, Ir and NiAl, derived from measurements (three are those of functionals that match molecular beams, one of them RPBE), the mean absolute error was 0.41 eV (46% of the mean size) in rev-vdW-DF2, 0.50 (55%) in r²SCAN+rVV10, 0.35 (39%) in optB88-vdW and 0.16 (18%) in RPBE. On average rev-vdW-DF2 put the 7 from the gas 0.56 eV (77%) too low, the 5 splittings on the surface 0.29 eV (31%) too low and the 3 recombinations 0.28 eV (22%) too high. In rev-vdW-DF2, 29 differences between them of over 0.2 eV (0.87 on average) were 58% off, and 86% had the right sign. So rev-vdW-DF2 missed our pass mark (0.2 eV and 25%, with differences under 50% off and 85% right in sign). RPBE met it. Trends between faces are barely tested. No measured case had a halogen, a precursor or a large ligand, or was on Mo or a silicide.", "In all 26 whole reactions that were checked against tabulated enthalpies (of metal halides, carbonyls and RuO₄), all four methods put the way from the gaseous precursor to the film too far uphill, by a mean 1.6 to 1.9 eV a molecule (47% to 57% of the mean size). Their spread doesn't show this error, and how it's shared among the steps is unknown.", "A random 162 steps were searched again on PET-MAD alone, about three times as hard and from another seed. In rev-vdW-DF2 its top was over 0.1 eV lower (about 14% of a typical barrier) in 24, and that much higher in 11. Only 10 of the lower ones were converged saddles that lead to the products, and those were at most 0.5 eV lower.", "As a test of the program alone, VASP made r²SCAN+rVV10 single points on the same structures for 1099 steps of smaller fragments without spin. Its barriers differed from our DFT code's by a mean 0.004 eV (0.6% of their mean size), and by at most 0.03."], "outcome": "The top is a saddle that was converged on DFT's forces, with a negative curvature along its mode. DFT relaxations from its two sides gave the structures before and after it. Those could stop at 0.05 eV/Å, so either may be a shelf and no true minimum.", "top_above_the_reactants_eV": {"rev-vdW-DF2": 0.83, "r²SCAN+rVV10": 0.77, "optB88-vdW": 0.91, "RPBE": 0.94, "range": "0.17 eV, 20% of their mean size (0.14 eV without RPBE)"}, "reaction_energy_eV": {"rev-vdW-DF2": 0.51, "r²SCAN+rVV10": 0.43, "optB88-vdW": 0.61, "RPBE": 0.59, "range": "0.18 eV, 34% of their mean size (0.18 eV without RPBE)", "signs": "agree"}, "rates": {"about": "By transition-state theory, at kT/h over the highest in free energy of the top and the two sides, with no tunnelling, diffusion or count of equivalent paths. Where two fragments meet, a constant is per site, and is to be multiplied by both coverages. The adsorbate's atoms vibrate harmonically on a rigid slab, with imaginary modes and those under 50 cm⁻¹ raised to that, which understates the entropy of what is loosely bound.", "°C": [200, 300, 400], "forward": {"rev-vdW-DF2_zero_point_change_to_the_top_eV": -0.04, "rev-vdW-DF2_prefactor_over_the_top_at_300_°C_per_s": "2.7e+12", "log10_rate_constant_per_s": {"rev-vdW-DF2": [4.0, 5.5, 6.5], "r²SCAN+rVV10": [4.6, 6.0, 7.0], "optB88-vdW": [3.1, 4.8, 5.9], "RPBE": [2.8, 4.5, 5.7], "range": [1.8, 1.5, 1.3], "range_without_RPBE": [1.5, 1.2, 1.1]}}, "backward": {"rev-vdW-DF2_zero_point_change_to_the_top_eV": -0.01, "rev-vdW-DF2_prefactor_over_the_top_at_300_°C_per_s": "4.0e+12", "log10_rate_constant_per_s": {"rev-vdW-DF2": [9.2, 9.8, 10.3], "r²SCAN+rVV10": [9.0, 9.7, 10.1], "optB88-vdW": [9.6, 10.1, 10.5], "RPBE": [8.9, 9.6, 10.0], "range": [0.7, 0.5, 0.5], "range_without_RPBE": [0.6, 0.4, 0.4]}}}, "in_rev-vdW-DF2": {"apart": {"Al(N(CH3)2)Cl*": "Al to 2 Al and 2 Ir; N to 1 Al", "AlCl*": "Al to 2 Al and 2 Ir", "N(CH3)2*": "N to 1 Al and 1 Ir"}, "along_the_path": {"before": {"eV_against_the_top_on_the_structures_mesh": -0.89, "parting_Al1–N6_Å": 1.94, "bonded": "Al to 2 Al and 2 Ir; N to 1 Al"}, "top": {"eV_against_the_top_on_the_structures_mesh": 0.0, "parting_Al1–N6_Å": 2.6, "bonded": "Al to 2 Al and 2 Ir; N to 1 Al"}, "after": {"eV_against_the_top_on_the_structures_mesh": -0.29, "parting_Al1–N6_Å": 3.43, "bonded": "Al to 2 Al and 2 Ir; N to 1 Al and 1 Ir"}}, "at_the_top": {"bonds_to_the_slab_Å": {"Al1–Ir(s)": [2.46, 2.47], "Al1–Al(s)": [2.65, 3.0], "N6–Al(s)": [1.99]}, "own_bonds_Å": {"C2–N6": 1.48, "N6–C7": 1.48, "Al1–Cl11": 2.12}, "bader_charge_e": 0.54, "bader_charges_e": {"Al1": 1.98, "C2": 0.3, "N6": -1.28, "C7": 0.29, "Cl11": -0.81}, "work_function_eV": {"clean": 5.22, "with_it": 4.97}, "d_band_centre_of_the_bonded_atoms_when_clean_eV": -1.69, "largest_move_of_a_slab_atom_Å": 0.13, "wavenumbers_cm-1": "177i 54 72 98 153 164 196 203 240 247 267 294 327 477 555 880 1000 1061 1092 1112 1183 1373 1389 1400 1420 1430 1450 2849 2896 2925 2953 2958 2978", "structure_Å": "Al1 0.00 0.00 1.78; C2 2.98 0.02 2.72; H3 2.49 0.06 3.71; H4 4.06 -0.16 2.88; H5 2.86 1.01 2.26; N6 2.38 -1.04 1.90; C7 2.42 -2.28 2.69; H8 1.80 -2.17 3.60; H9 3.45 -2.52 3.01; H10 2.04 -3.14 2.11; Cl11 -0.33 0.14 3.87; Al(s) -1.96 1.35 -0.05; Al(s) 1.64 -1.16 0.05; Ir(s) -1.03 -1.13 -0.15; Ir(s) 0.68 1.33 -0.19"}}, "run_times": ["a search for a fragment's poses with the learned potential PET-MAD (75 atoms): 491 s on 16 vCPUs (AMD EPYC).", "a search for a step's saddles with the learned potential PET-MAD (75 atoms): 451 s on 16 vCPUs (Intel Xeon).", "rev-vdW-DF2 search for a saddle and its ends in our DFT code, with the learned potential PET-MAD choosing the steps (75 atoms): 237 s on 16 vCPUs (AMD EPYC).", "rev-vdW-DF2 relaxation of a slab in our DFT code (64 atoms): 18 s on 16 vCPUs (AMD EPYC).", "rev-vdW-DF2 single point on a slab in our DFT code, with a search for lower electronic states, 3 runs (64 to 75 atoms): 18 to 193 s each on 16 vCPUs (AMD EPYC).", "r²SCAN+rVV10 single point on a slab in our DFT code, with a search for lower electronic states, 2 runs (64 to 75 atoms): 67 to 124 s each on 16 vCPUs (AMD EPYC, Intel Xeon).", "optB88-vdW single point on a slab in our DFT code, with a search for lower electronic states, 2 runs (64 to 75 atoms): 24 to 67 s each on 16 vCPUs (AMD EPYC, Intel Xeon).", "RPBE single point on a slab in our DFT code, with a search for lower electronic states, 2 runs (64 to 75 atoms): 18 to 47 s each on 16 vCPUs (AMD EPYC, Intel Xeon).", "searches for saddles and their ends with a learned potential, and not DFT (75 atoms): 20 s on one shared H100.", "rev-vdW-DF2 force constants of an adsorbate by finite differences in our DFT code, 2 runs (75 atoms): 270 to 1,146 s each on 16 vCPUs (AMD EPYC, Intel Xeon)."]}